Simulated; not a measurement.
{"formula": "Pb5Ge3O11", "space_group": "P3", "property": "relaxed structure and ground state", "method": {"name": "PBE", "program": "dft", "in_general": "The crystal is relaxed with density functional theory in a plane-wave PAW code, using PBE, a GGA functional, with spin. DFT starts from a learned potential's guess (PET-MAD or PET-OMat) where that lies near the starting structure, and from the starting structure too where the guess goes far. A few collinear magnetic orders are tried wherever a moment survives, and the relaxation keeps the starting symmetry unless such an order lowers it. All this is at 0 K, for perfectly ordered crystals, without zero-point energy, spin–orbit coupling, a Hubbard U or long-range dispersion forces.", "caveats": ["Spin–orbit coupling, which is left out, may narrow this gap. In our tests on 186 insulators with lead, pooled over methods from PBE and r²SCAN to hybrids and G₀W₀, it took 0.3 eV off the gap in the median, and up to 1.4."]}, "structure": {"cell": {"a": 10.463, "c": 10.944}, "sites": [["Pb", "1a", 0, 0, 0], ["Pb", "1a", 0, 0, 0.3244], ["Pb", "1a", 0, 0, 0.6433], ["Pb", "1b", "1/3", "2/3", 0.3289], ["Pb", "1b", "1/3", "2/3", 0.6677], ["Pb", "1b", "1/3", "2/3", 0.9892], ["Pb", "3d", 0.3903, 0.0544, 0.5107], ["Pb", "3d", 0.4026, 0.0731, 0.1403], ["Pb", "3d", 0.4047, 0.3359, 0.8515], ["Ge", "3d", 0.0545, 0.7141, 0.1697], ["Ge", "3d", 0.0504, 0.3254, 0.8311], ["Ge", "3d", 0.0605, 0.7052, 0.4711], ["O", "3d", 0.0237, 0.6208, 0.318], ["O", "3d", 0.0851, 0.84, 0.8707], ["O", "3d", 0.1527, 0.5221, 0.8295], ["O", "3d", 0.1764, 0.4256, 0.1533], ["O", "3d", 0.1699, 0.1658, 0.4849], ["O", "3d", 0.1913, 0.1462, 0.1622], ["O", "3d", 0.2016, 0.4609, 0.479], ["O", "3d", 0.2849, 0.0393, 0.6913], ["O", "3d", 0.3618, 0.0973, 0.9396], ["O", "3d", 0.4326, 0.4162, 0.0617], ["O", "3d", 0.4396, 0.4234, 0.5783]], "relaxed_in": "PBE", "starting_structure": "a measured one from the Crystallography Open Database", "before_relaxation": {"space_group": "P3", "cell": {"a": 10.229, "c": 10.663}, "sites": [["Pb", "1a", 0, 0, 0], ["Pb", "1a", 0, 0, 0.3237], ["Pb", "1a", 0, 0, 0.6526], ["Pb", "1b", "1/3", "2/3", 0.3255], ["Pb", "1b", "1/3", "2/3", 0.6631], ["Pb", "1b", "1/3", "2/3", 0.9866], ["Pb", "3d", 0.3967, 0.0619, 0.5056], ["Pb", "3d", 0.4098, 0.0801, 0.1395], ["Pb", "3d", 0.4155, 0.3394, 0.8396], ["Ge", "3d", 0.0526, 0.715, 0.1665], ["Ge", "3d", 0.0536, 0.3258, 0.8255], ["Ge", "3d", 0.0627, 0.7098, 0.4707], ["O", "3d", 0.0218, 0.6218, 0.3171], ["O", "3d", 0.0808, 0.8297, 0.8602], ["O", "3d", 0.1507, 0.5223, 0.8276], ["O", "3d", 0.1659, 0.4175, 0.1643], ["O", "3d", 0.1685, 0.1623, 0.491], ["O", "3d", 0.1873, 0.1429, 0.1617], ["O", "3d", 0.1933, 0.4562, 0.4816], ["O", "3d", 0.2938, 0.0454, 0.6898], ["O", "3d", 0.3482, 0.0913, 0.9431], ["O", "3d", 0.425, 0.4213, 0.0585], ["O", "3d", 0.4408, 0.4292, 0.5841]]}}, "values": {"volume_Å3_per_atom": 18.21, "density_g_per_cm3": 6.86, "formation_energy_eV_per_atom": -1.414, "band_gap_eV": 2.56, "least_direct_gap_eV": 2.59, "magnetic_order": "none"}, "measured": ["Measured at 298 K: a = 10.229 Å and c = 10.663 Å (Baikie et al., Acta Crystallographica B, 2010; COD 2104666). The relaxed volume is 7.4% larger. In the measured cell, the relaxed fractional coordinates put every atom within 0.16 Å of its measured place."], "notes_on_the_results": {"notes": ["Relaxed Pb₅Ge₃O₁₁: space group P3, 57 atoms in the primitive cell, 18.21 Å³ per atom, 6.86 g/cm³", "Neighbours: Pb1 has 6 O (3 at 2.54 and 3 at 2.66 Å). Pb2 has 6 O (3 at 2.48 and 3 at 2.54 Å) [distorted PbO₆ trigonal prism]. Pb3, Pb5 and Pb6 have 6 O (3 at 2.46 to 2.48 and 3 at 2.80 to 2.85 Å) [more O from 3.36 Å]. Pb4 has 6 O (3 at 2.50 and 3 at 2.93 Å) [3 more O at 3.03 Å]. Pb7 has 3 O (1 at 2.23, 1 at 2.30 and 1 at 2.35 Å) [PbO₃ trigonal pyramid]. Pb8 has 4 O (2 at 2.28, 1 at 2.41 and 1 at 2.69 Å) [PbO₄, all to one side, with angles of 80 to 164°]. Pb9 has 4 O at 2.25 to 2.79 Å [PbO₄, all to one side, with angles of 77 to 162°; 1 more O at 3.09 Å]. Ge1, Ge2 and Ge3 have 4 O at 1.75 to 1.84 Å [GeO₄ tetrahedron, angles 102 to 116°]. O1 has 2 Ge at 1.84 Å (128° apart). O2 and O8 have 1 Ge at 1.77 to 1.78 Å and 2 Pb (1 at 2.23 to 2.25 and 1 at 2.66 to 2.85 Å). O3 has 1 Ge at 1.78 Å and 3 Pb (1 at 2.46, 1 at 2.48 and 1 at 2.79 Å). O4 has 1 Ge at 1.78 Å and 3 Pb (1 at 2.28, 1 at 2.85 and 1 at 2.93 Å). O5, O9 and O10 have 1 Ge at 1.75 to 1.79 Å and 2 Pb at 2.28 to 2.50 Å. O6 and O7 have 1 Ge at 1.76 to 1.80 Å and 3 Pb at 2.35 to 2.80 Å. O11 has 1 Ge at 1.76 Å and 1 Pb at 2.30 Å (Ge–O–Pb 116°). The shortest Ge–Ge distance is 3.30 Å, Pb–Ge 3.45 Å and Pb–Pb 3.49 Å.", "Formation energy: −1.414 eV per atom, from fcc Pb (space group Fm-3m), Ge (space group Fd-3m) and O₂ molecules.", "Magnetism: no moments survive from a start with parallel spins.", "Band gap (PBE): 2.56 eV, indirect, from A to a point near k = (0.25, 0, 0). The least direct gap is 2.59 eV, at Γ. Spin–orbit coupling, which is left out, may narrow this gap. In our tests on 186 insulators with lead, pooled over methods from PBE and r²SCAN to hybrids and G₀W₀, it took 0.3 eV off the gap in the median, and up to 1.4. Here k is in the reciprocal axes of the conventional cell."]}, "run_times": {"this_calculation": ["The learned potential PET-MAD, first guess at the structure, which DFT may not use (57 atoms): 19 s on 4 vCPUs (Intel Xeon).", "PBE single point, 2 runs (57 atoms): 14 s (12 k-points, spin-polarised) and 35 s (4×4×4 k-mesh) on 16 vCPUs (AMD EPYC).", "PBE relaxation (57 atoms, 12 k-points, 9 steps): 25 s on 16 vCPUs (AMD EPYC).", "PBE single point with band energies, 2 runs (57 atoms, 12 k-points): 45 s (bands at 39 k-points) and 55 s (bands at 14 k-points) on 16 vCPUs.", "Together these used 48 vCPU-minutes."]}}